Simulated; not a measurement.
{"formula": "SrGe3S4", "space_group": "Pm", "property": "orbital make-up of the electronic states", "method": {"name": "r²SCAN, with Löwdin's projections of the states", "program": "our DFT code", "known_error": "In our tests on 61 crystals, our DFT code and VASP agreed within 0.05 eV on a centre and 1 point on a share nine times in ten, but another choice of orbitals often changes a share by 10 to 60% of itself, and typically moves a centre by 0.1 eV, or by 0.3 for an early metal's d and 0.7 for a metal's p."}, "notes": ["Our DFT code projects the states on free atoms' orbitals, made orthogonal by Löwdin's method, and our own script averages over energy, so counts and shares are approximate.", "A shell's centre is the mean energy of the middle 80% of its filled states, over all its element's atoms, and its marks are the means around their 10% and 90% points. Its count includes its share of the bonds, so a formally empty shell has one too.", "Energies are from the valence-band top, and states are counted down to −17 eV. A shell may have gaps between its marks, so its centre is a mean and needn't be a level. Weight in a distant band can pull a mark far out, and the centre too.", "The shares of the highest filled and the lowest empty state are means over any states that are degenerate with them. Those within 0.3 eV can differ, since a flatter band nearby can outweigh that state.", "The rest of the states lies in shells that aren't named, such as most elements' outer s, or in no orbital, as between the atoms. Most metals' empty p shells aren't projected on, so their neighbours' counts and shares take in part of that weight.", "The empty d shell of Sr is projected on for the shares, and not for the counts.", "The d shell of Sr is wide enough to take in part of the neighbours' states, so its weight in the filled states can be too high."], "values": {"filled_shells": {"Ge 4s": {"electrons_per_atom": 1.7, "centre_eV": -7.0, "lower_mark_eV": -12.2, "upper_mark_eV": -1.1}, "Ge 4p": {"electrons_per_atom": 2.0, "centre_eV": null, "lower_mark_eV": null, "upper_mark_eV": -1.2}, "S 3p": {"electrons_per_atom": 4.7, "centre_eV": -3.02, "lower_mark_eV": -6.4, "upper_mark_eV": -1.1}}, "shares_within_0.3_eV_of_the_valence_band_top_percent": {"S 3p": 59, "Ge 4s": 23, "Ge 4p": 12, "Sr 4d": 3, "the rest": 3}, "shares_within_0.3_eV_of_the_conduction_band_bottom_percent": {"Ge 4p": 59, "S 3p": 13, "Ge 4s": 11, "Sr 4d": 2, "the rest": 15}, "shares_of_the_highest_filled_state_percent": {"S 3p": 53, "Ge 4s": 30, "Ge 4p": 10, "Sr 4d": 2, "the rest": 4}, "shares_of_the_lowest_empty_state_percent": {"Ge 4p": 64, "S 3p": 10, "Ge 4s": 9, "Sr 4d": 1, "the rest": 15}}, "structure": {"cell": {"a": 4.3, "b": 3.817, "c": 10.921, "beta": 91.49}, "sites": [["Sr", "1a", 0, 0, 0], ["Ge", "1a", 0.1774, 0, 0.5161], ["Ge", "1b", 0.5338, 0.5, 0.7159], ["Ge", "1b", 0.7737, 0.5, 0.2359], ["S", "1a", 0.4273, 0, 0.2316], ["S", "1a", 0.9023, 0, 0.7154], ["S", "1b", 0.4946, 0.5, 0.9287], ["S", "1b", 0.8477, 0.5, 0.4481]], "relaxed_in": "r²SCAN", "starting_structure": "a calculated one from the Open Quantum Materials Database"}, "ground_state": {"method": "r²SCAN", "program": "our DFT code", "energy_above_hull_meV_per_atom": 103, "magnetic_order": "none"}, "notes_on_the_results": {"notes": ["Part of Ge 4p lies far down, among the s bands, which pull its lower mark down to −12.8 eV, and can pull its centre too, which comes out at −4.39 eV, so neither is given as a value.", "The remaining notes are on the crystal's structure and ground state.", "At its size, the gap in r²SCAN is typically 20 to 40% too narrow, by our tests, and can be under half the real one."]}, "run_times": {"this_property": ["Our DFT code, r²SCAN single point with density of states, 2 runs (8 atoms, 126 k-points, 975-point k-mesh for the density of states): 21 to 24 s each on 16 vCPUs (AMD EPYC).", "Of these, the runs added for the analysis of the shells (methods run: r²SCAN) used 5.6 vCPU-minutes.", "Of these, the runs added for the analysis of the band edges (methods run: r²SCAN) used 6.4 vCPU-minutes.", "A calculation may also rest on runs that weren't added for it."]}}